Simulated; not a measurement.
{"step": "Ti(NH3)(Cp)* → Ti(NH3)* + (Cp)*", "abbreviations": {"Cp": "cyclopentadienyl, C5H5"}, "face": "TiN(100)", "about": "Part of a network of reactions for the thermal atomic layer deposition of TiN on itself. The slab was cut from the crystal at rev-vdW-DF2's lattice (a = 4.230 Å), and is 6.4 Å thick, with its lowest 50% of atoms held and N and Ti outermost. In rev-vdW-DF2 it had the lowest surface energy of 6 endings with the film's own formula, of 6 low-index faces that aren't polar, each in its smallest cell. In rev-vdW-DF2's tests of this slab with Cl, CO and an adatom, a finer k-mesh than the energies' moved an energy of adsorption by up to 0.03 eV (1.4%), a wider cell (where the site was the same) by 0.010 eV (0.5%), and more held layers by 0.12 eV (6.2%), where the percentages are of those energies' mean size. Its low work function can bring the program's warning of density in the vacuum, but 7.5 Å more vacuum moved the energies of NH₃, NH₂ and Br by under 0.001 eV (0.1% of their binding). Vibrations are taken on a rigid slab, so by the reduced mass the stretch of a bond to one of its N, other than H's, can be a quarter or more too low.", "method": "Plane-wave PAW DFT in our DFT code. rev-vdW-DF2 made the structures and vibrations, from starts that learned potentials proposed, and r²SCAN+rVV10, optB88-vdW and RPBE are single points on those structures. optB88-vdW is close kin to rev-vdW-DF2, so their agreement shows little, and RPBE has no dispersion, so it binds large fragments too weakly. A star marks what is adsorbed. Each fragment is alone in its cell on a clean face, where a film that grows is crowded and rough. Energies are electronic, with no zero-point energy unless they say so. The slab is Ti48N48, with its lowest 48 atoms held, in a cell of 1.07 nm² by 25 Å, with a dipole correction. Its k-mesh is 2×2 shifted for structures and 3×3 for energies, which are extrapolated from a Gaussian smearing of 0.2 eV. Each energy had a search for lower electronic states. rev-vdW-DF2's also tested for a magnet, and the other methods have spin only where it found one. Wavenumbers are with the slab held still, so by the reduced mass the stretch of a bond to one of its atoms is too low, by up to about half where that atom is much the lighter. Reactants and products are each at their lowest found, and apart, from runs that aren't among those timed here. Atoms count as bonded within 1.22 times the sum of their covalent radii plus 0.1 Å, and hollows of different stacking aren't told apart.", "search": "The learned potential PET-MAD began 32 scans, and refined the lowest, which it also tried at 24 other places. Another learned potential climbed from 32 copies of the lowest tops. DFT tried 3 of the lowest paths, and a lower one may exist. Moves between sites and conformers are taken to be faster than the step. One calculator jumped between all these structures, which is the likely cause of any warning on its trajectory's energy.", "known_errors": ["Against 15 barriers of small molecules on Ru, Rh, Ir and NiAl, derived from measurements (three are those of functionals that match molecular beams, one of them RPBE), the mean absolute error was 0.41 eV (46% of the mean size) in rev-vdW-DF2, 0.50 (55%) in r²SCAN+rVV10, 0.35 (39%) in optB88-vdW and 0.16 (18%) in RPBE. On average rev-vdW-DF2 put the 7 from the gas 0.56 eV (77%) too low, the 5 splittings on the surface 0.29 eV (31%) too low and the 3 recombinations 0.28 eV (22%) too high. In rev-vdW-DF2, 29 differences between them of over 0.2 eV (0.87 on average) were 58% off, and 86% had the right sign. So rev-vdW-DF2 missed our pass mark (0.2 eV and 25%, with differences under 50% off and 85% right in sign). RPBE met it. Trends between faces are barely tested. No measured case had a halogen, a precursor or a large ligand, or was on Mo or a silicide.", "In all 26 whole reactions that were checked against tabulated enthalpies (of metal halides, carbonyls and RuO₄), all four methods put the way from the gaseous precursor to the film too far uphill, by a mean 1.6 to 1.9 eV a molecule (47% to 57% of the mean size). Their spread doesn't show this error, and how it's shared among the steps is unknown.", "A random 162 steps were searched again on PET-MAD alone, about three times as hard and from another seed. In rev-vdW-DF2 its top was over 0.1 eV lower (about 14% of a typical barrier) in 24, and that much higher in 11. Only 10 of the lower ones were converged saddles that lead to the products, and those were at most 0.5 eV lower.", "As a test of the program alone, VASP made r²SCAN+rVV10 single points on the same structures for 1099 steps of smaller fragments without spin. Its barriers differed from our DFT code's by a mean 0.004 eV (0.6% of their mean size), and by at most 0.03."], "outcome": "The top is a saddle that was converged on DFT's forces, with a negative curvature along its mode. DFT relaxations from its two sides gave the structures before and after it. Those could stop at 0.05 eV/Å, so either may be a shelf and no true minimum.", "top_above_the_reactants_eV": {"rev-vdW-DF2": 1.99, "r²SCAN+rVV10": 1.9, "optB88-vdW": 1.87, "RPBE": 1.84, "range": "0.15 eV, 8% of their mean size (0.12 eV without RPBE)"}, "reaction_energy_eV": {"rev-vdW-DF2": 1.67, "r²SCAN+rVV10": 1.84, "optB88-vdW": 1.62, "RPBE": 1.75, "range": "0.22 eV, 13% of their mean size (0.22 eV without RPBE)", "signs": "agree"}, "rates": {"about": "By transition-state theory, at kT/h over the highest in free energy of the top and the two sides, with no tunnelling, diffusion or count of equivalent paths. Where two fragments meet, a constant is per site, and is to be multiplied by both coverages. The adsorbate's atoms vibrate harmonically on a rigid slab, with imaginary modes and those under 50 cm⁻¹ raised to that, which understates the entropy of what is loosely bound.", "°C": [200, 300, 400], "forward": {"rev-vdW-DF2_zero_point_change_to_the_top_eV": -0.05, "rev-vdW-DF2_prefactor_over_the_top_at_300_°C_per_s": "2.2e+13", "log10_rate_constant_per_s": {"rev-vdW-DF2": [-7.4, -3.8, -1.2], "r²SCAN+rVV10": [-6.4, -2.9, -0.4], "optB88-vdW": [-6.2, -2.7, -0.3], "RPBE": [-5.8, -2.4, 0.0], "range": [1.6, 1.4, 1.2], "range_without_RPBE": [1.2, 1.1, 0.9]}}, "backward": {"rev-vdW-DF2_zero_point_change_to_the_top_eV": -0.01, "rev-vdW-DF2_prefactor_over_the_top_at_300_°C_per_s": "1.4e+12", "log10_rate_constant_per_s": {"rev-vdW-DF2": [8.8, 9.4, 9.8], "r²SCAN+rVV10": [11.6, 11.7, 11.8], "optB88-vdW": [9.5, 10.0, 10.3], "RPBE": [11.3, 11.4, 11.5], "range": [2.8, 2.3, 2.0], "range_without_RPBE": [2.8, 2.3, 2.0]}}}, "in_rev-vdW-DF2": {"apart": {"Ti(NH3)(Cp)*": "Ti to 1 N and 4 Ti", "Ti(NH3)*": "Ti to 2 N and 2 Ti", "(Cp)*": "C to 1 Ti"}, "along_the_path": {"before": {"eV_against_the_top_on_the_structures_mesh": -2.02, "parting_Ti1–C8_Å": 2.41, "bonded": "Ti to 1 N and 4 Ti"}, "top": {"eV_against_the_top_on_the_structures_mesh": 0.0, "parting_Ti1–C8_Å": 3.7, "bonded": "Ti to 1 N and 4 Ti"}, "after": {"eV_against_the_top_on_the_structures_mesh": -0.49, "parting_Ti1–C8_Å": 4.71, "bonded": "Ti to 1 N and 4 Ti; C to 1 Ti (×2)"}}, "at_the_top": {"bonds_to_the_slab_Å": {"Ti1–N(s)": [1.91], "Ti1–Ti(s)": [2.94, 2.94, 2.95, 2.96]}, "own_bonds_Å": {"C2–C4": 1.41, "C4–C6": 1.41, "C6–C8": 1.43, "C2–C10": 1.43, "C8–C10": 1.41, "Ti1–N12": 2.25}, "bader_charge_e": -0.03, "bader_charges_e": {"Ti1": 0.71, "C2": -0.16, "C4": -0.07, "C6": -0.17, "C8": -0.13, "C10": -0.13, "N12": -1.14}, "work_function_eV": {"clean": 3.17, "with_it": 2.94}, "d_band_centre_of_the_bonded_atoms_when_clean_eV": 0.79, "moment_of_the_cell_μB": 1.55, "largest_move_of_a_slab_atom_Å": 0.1, "wavenumbers_cm-1": "82i 46 53 98 102 115 120 140 162 168 181 244 375 463 553 600 604 665 680 706 797 815 821 826 1000 1001 1039 1052 1116 1200 1243 1330 1344 1408 1419 1586 1590 3047 3061 3075 3100 3107 3208 3361 3415", "structure_Å": "Ti1 0.00 0.00 1.88; C2 -3.46 3.67 2.74; H3 -3.18 4.71 2.83; C4 -4.78 3.15 2.78; H5 -5.69 3.74 2.82; C6 -4.71 1.74 2.73; H7 -5.55 1.05 2.83; C8 -3.33 1.37 2.76; H9 -2.96 0.35 2.73; C10 -2.56 2.56 2.76; H11 -1.47 2.64 2.73; N12 -0.45 0.38 4.06; H13 0.28 0.93 4.52; H14 -1.33 0.92 4.12; H15 -0.58 -0.48 4.61; Ti(s) -2.12 -0.44 -0.10; Ti(s) 0.44 -2.15 -0.10; Ti(s) 2.15 0.42 -0.10; Ti(s) -0.42 2.12 -0.10; N(s) 0.02 -0.02 -0.03"}}, "run_times": ["a search for a fragment's poses with the learned potential PET-MAD (111 atoms): 805 s on 16 vCPUs (AMD EPYC).", "a search for a step's saddles with the learned potential PET-MAD (111 atoms): 2,217 s on 16 vCPUs (AMD EPYC).", "rev-vdW-DF2 search for a saddle and its ends in our DFT code, with the learned potential PET-MAD choosing the steps, 2 runs (111 atoms): 1,196 to 5,813 s each on 16 vCPUs (AMD EPYC).", "rev-vdW-DF2 relaxation of a slab in our DFT code (96 atoms): 72 s on 16 vCPUs (Intel Xeon).", "rev-vdW-DF2 single point on a slab in our DFT code, with a search for lower electronic states, 2 runs (96 atoms): 53 to 339 s each on 16 vCPUs (AMD EPYC, Intel Xeon).", "r²SCAN+rVV10 single point on a slab in our DFT code, with a search for lower electronic states (96 atoms): 141 s on 16 vCPUs (AMD EPYC).", "optB88-vdW single point on a slab in our DFT code, with a search for lower electronic states (96 atoms): 53 s on 16 vCPUs (AMD EPYC).", "RPBE single point on a slab in our DFT code, with a search for lower electronic states (96 atoms): 125 s on 16 vCPUs (Intel Xeon).", "searches for saddles and their ends with a learned potential, and not DFT (111 atoms): 29 s on one shared H100.", "rev-vdW-DF2 single point on a slab in our DFT code, with a search for lower electronic states (111 atoms): 311 s on 32 vCPUs (AMD EPYC).", "r²SCAN+rVV10 single point on a slab in our DFT code, with a search for lower electronic states (111 atoms): 969 s on 32 vCPUs (Intel Xeon).", "optB88-vdW single point on a slab in our DFT code, with a search for lower electronic states (111 atoms): 337 s on 32 vCPUs (Intel Xeon).", "RPBE single point on a slab in our DFT code, with a search for lower electronic states (111 atoms): 289 s on 32 vCPUs (Intel Xeon).", "rev-vdW-DF2 force constants of an adsorbate by finite differences in our DFT code, 3 runs (111 atoms): 716 to 865 s each on 16 vCPUs (AMD EPYC)."]}